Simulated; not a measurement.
{"formula": "CuZnCoF6", "space_group": "C2/c", "property": "orbital make-up of the electronic states", "method": {"name": "r²SCAN+U (U = 2.3 eV on Co), with Löwdin's projections of the states", "program": "our DFT code", "known_error": "In our tests on eleven compounds of Cr to Ni, VASP's U, which acts on other orbitals than our DFT code's, gave the d states 1 to 9 points more of the valence edge, in one made the lowest empty state another band's, and moved the d states' centre up by up to 0.4 eV and the anion's p down by up to 0.6 in the five where those were compared, while another choice of orbitals often changes a share by 10 to 60% of itself."}, "notes": ["Our DFT code projects the states on free atoms' orbitals, made orthogonal by Löwdin's method, and our own script averages over energy, so counts and shares are approximate.", "A shell's centre is the mean energy of the middle 80% of its filled states, over all its element's atoms, and its marks are the means around their 10% and 90% points. Its count includes its share of the bonds, so a formally empty shell has one too.", "What a shell has below the lowest energy that is counted, as in the 2s bands of N, O and F, is left out, so its count can be short.", "In our tests against measurement (in arXiv:1505.05245 and arXiv:2007.11150), r²SCAN put the d states of Zn and Cd 1.6 to 3.2 eV too high.", "Energies are from the valence-band top, and states are counted down to −12 eV, or −17 for Zn 3d. A shell may have gaps between its marks, so its centre is a mean and needn't be a level. Weight in a distant band can pull a mark far out, and the centre too.", "The U lowers the filled states of the shell that it acts on and raises the empty ones, so these figures depend on its size.", "The shares of the highest filled and the lowest empty state are means over any states that are degenerate with them. Those within 0.3 eV can differ, since a flatter band nearby can outweigh that state.", "The rest of the states lies in shells that aren't named, such as most elements' outer s, or in no orbital, as between the atoms. Most metals' empty p shells aren't projected on, so their neighbours' counts and shares take in part of that weight.", "The remaining notes are on the crystal's structure and ground state.", "r²SCAN+U can choose the wrong magnetic order, or give one to a crystal that really has none."], "caution": "The crystal's structure or ground state is in some doubt; see the notes after the results.", "structure": {"cell": {"a": 5.088, "b": 9.118, "c": 8.843, "beta": 91.4}, "sites": [["Cu", "4a", 0, 0, 0], ["Zn", "4e", 0, 0.3217, 0.25], ["Co", "4e", 0, 0.653, 0.25], ["F", "8f", 0.1622, 0.1492, 0.3767], ["F", "8f", 0.1791, 0.4908, 0.3724], ["F", "8f", 0.1809, 0.1849, 0.8648]], "relaxed_in": "r²SCAN+U (U = 2.3 eV on Co)", "starting_structure": "a calculated one from the Alexandria database"}, "values": {"filled_shells": {"Cu 3d": {"electrons_per_atom": 9.1, "centre_eV": -1.99, "lower_mark_eV": -4.9, "upper_mark_eV": -0.6}, "Zn 3d": {"electrons_per_atom": 9.9, "centre_eV": -4.49, "lower_mark_eV": -6.1, "upper_mark_eV": -2.4}, "Co 3d": {"electrons_per_atom": 7.1, "centre_eV": -2.42, "lower_mark_eV": -5.7, "upper_mark_eV": -0.5}, "F 2p": {"electrons_per_atom": 5.7, "centre_eV": -4.3, "lower_mark_eV": -6.3, "upper_mark_eV": -2.0}}, "shares_within_0.3_eV_of_the_valence_band_top_percent": {"Cu 3d": 64, "F 2p": 19, "Co 3d": 14, "Zn 3d": 1, "the rest": 2}, "shares_within_0.3_eV_of_the_conduction_band_bottom_percent": {"Cu 3d": 75, "F 2p": 20, "Co 3d": 1, "the rest": 3}, "shares_of_the_highest_filled_state_percent": {"Cu 3d": 55, "Co 3d": 23, "F 2p": 21, "the rest": 2}, "shares_of_the_lowest_empty_state_percent": {"Cu 3d": 77, "F 2p": 18, "Co 3d": 1, "Zn 3d": 1, "the rest": 4}}, "ground_state": {"method": "r²SCAN+U", "program": "our DFT code", "energy_above_hull_meV_per_atom": 49, "magnetic_order": "antiferromagnetic", "kind_of_order_is_decided_in_this_method": false}, "notes_on_the_results": {"notes": ["The remaining notes are on the crystal's structure and ground state.", "The crystal's relaxation began in space group P-31c with 18 atoms in the primitive cell, and didn't keep that symmetry.", "The magnetic order is undecided, since the lowest states are too close to rank with confidence.", "The electrons with a U may settle in several states, and this is the lowest that a search found in this cell.", "The crystal has moments on Cu, which has no U, and in our tests on such compounds the gap in r²SCAN+U was typically a third of HSE06's."]}, "run_times": {"this_property": ["Our DFT code, r²SCAN+U single point with density of states (36 atoms, 45 k-points, 462-point k-mesh for the density of states, spin-polarised): 3.3 min on 16 vCPUs (AMD EPYC)."]}}